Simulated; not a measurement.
{"formula": "Ru2Rh2Pt", "space_group": "P-3m1", "property": "relaxed structure and formation energy", "method": {"name": "r²SCAN", "program": "dft", "known_error": "On alloys and other crystals with few anions or none in our tests, it missed measured formation enthalpies by 0.05 eV per atom and volumes by 1.5% on average. Its competing phases and elements may have used any of our builds. Put on one zero, their energies agreed within 0.13 meV per atom in nine of ten, but about one magnetic run in fifty ended in another state."}, "notes": ["A learned potential took the relaxation's first steps, and DFT finished it. No distortion of lower symmetry was looked for, except any that an order of spins or orbitals brings, so the crystal may be unstable against one.", "The values with spin–orbit coupling rest on a further run, with no atom moved. All the others leave it out.", "The hull is built from a list of measured and predicted phases of these elements, in the same method. Most of those were relaxed by a learned potential and then loosely by DFT, which in a few left the potential's cell as it was.", "In our tests the cohesive energies of 22 transition metals missed by 0.4 eV per atom on average, and a compound carries its elements' errors in proportion.", "The states at the Fermi level are averaged over about 0.1 eV.", "The formation energy is relative to hcp Ru, fcc Rh and fcc Pt.", "Our list of phases has no other structure of this formula, so none was compared."], "values": {"formation_energy_eV_per_atom": -0.033, "energy_above_hull_meV_per_atom": 0, "cohesive_energy_eV_per_atom": 5.86, "band_gap_eV": 0.0, "states_at_fermi_level_per_eV_per_atom": 0.95, "unenhanced_sommerfeld_coefficient_mJ_per_K2_per_mol_of_atoms": 2.25, "density_g_per_cm3": 14.34, "volume_Å3_per_atom": 13.96, "magnetic_order": "none", "formation_energy_with_spin_orbit_eV_per_atom": -0.031, "band_gap_with_spin_orbit_eV": 0.0, "states_at_fermi_level_with_spin_orbit_per_eV_per_atom": 0.98, "dimensions_of_bonding": 3, "is_polar": false, "nearest_neighbours_Å": {"Ru–Ru": 2.6, "Ru–Rh": 2.63, "Pt–Pt": 2.71}, "neighbours": {"Ru": "9 Ru (3 at 2.60 and 6 at 2.71 Å) and 3 Rh at 2.63 Å [anticuboctahedron]", "Rh": "3 Ru at 2.63 Å, 6 Rh at 2.71 Å and 3 Pt at 2.80 Å [cuboctahedron]", "Pt": "6 Pt at 2.71 Å and 6 Rh at 2.80 Å [cuboctahedron]"}, "lowest_mixture_of_other_formulas": [{"formula": "RuRh2Pt", "space_group": "P4/mmm", "share_of_atoms": 0.8, "formation_energy_eV_per_atom": -0.04, "structure_is_from": "our own calculations"}, {"formula": "Ru", "share_of_atoms": 0.2}], "energy_above_that_mixture_meV_per_atom": -1}, "structure": {"cell": {"a": 2.712, "c": 10.958}, "sites": [["Ru", "2d", "1/3", "2/3", 0.4051], ["Rh", "2d", "1/3", "2/3", 0.7883], ["Pt", "1a", 0, 0, 0]], "relaxed_in": "r²SCAN", "before_relaxation": {"source": "a calculated one from the Alexandria database", "space_group": "P-3m1", "cell": {"a": 2.741, "c": 11.049}, "sites": [["Ru", "2d", "1/3", "2/3", 0.4056], ["Rh", "2d", "1/3", "2/3", 0.7893], ["Pt", "1a", 0, 0, 0]]}}, "notes_on_the_results": {"notes": ["No lower state came from starting with parallel or opposed spins."]}, "run_times": {"relaxation_and_ground_state": ["The learned potential PET-MAD, first guess at the structure, which DFT may not use (5 atoms): 13 s on 4 vCPUs (AMD EPYC).", "r²SCAN single point, 16 runs: from 6 s (5 atoms, 784 k-points, light settings) to 22 s (10 atoms, 338 k-points, spin-polarised, light settings) on 4 vCPUs (AMD EPYC), summing to 3.4 min.", "r²SCAN single point, 3 runs (10 atoms, spin-polarised, light settings): from 12 s to 17 s (both of those: 384 k-points) on 16 vCPUs (AMD EPYC), summing to 43 s.", "r²SCAN relaxation (5 atoms, 784 k-points, 5 steps): 13 s on 4 vCPUs (AMD EPYC).", "r²SCAN relaxation (5 atoms, 1,620 k-points, 5 steps): 9 s on 16 vCPUs (AMD EPYC).", "r²SCAN single point with band energies (5 atoms, 900 k-points, bands at 308 k-points): 14 s on 4 vCPUs (AMD EPYC).", "r²SCAN single point with density of states (5 atoms, 324 k-points, 2,592-point k-mesh for the density of states): 10 s on 4 vCPUs (AMD EPYC).", "r²SCAN+SOC single point with density of states (5 atoms, 324 k-points, 2,592-point k-mesh for the density of states): 12 s on 16 vCPUs (AMD EPYC).", "Together these used 34 vCPU-minutes."]}}